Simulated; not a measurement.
{"formula": "BaZrN2", "space_group": "P4/nmm", "property": "point defect", "of": {"defect": "Ho on Ba's site"}, "method": {"name": "r²SCAN supercell at one k-point, searched from several starting structures in PBEsol, relaxed in VASP, given its energies by single points in our DFT code, corrected for its size, and set against HSE06's band edges, with the 4f electrons of Ho held in the core, as many as Ho³⁺ has", "program": "VASP 6.6.1 for the supercells' structures, with our DFT code for their energies, our DFT code for the band edges and the permittivity, and pydefect 0.10.1 for the correction", "known_error": "This sort of defect wasn't checked systematically, but donors' levels deeper than 0.1 eV were 0.4 eV from measured ones on average, and anion vacancies' 0.6 eV; any level at which the 4f shell of Ho gains or loses an electron is missing, and so is any charge that needs one; formation energies were 0.5 eV off for Schottky and Frenkel pairs, nearly all in halides, and a like calculation of neutral oxygen vacancies was 0.8 eV off. All those tests but the oxygen vacancies' had VASP's energies for the supercells, and not our DFT code's. The cells weren't relaxed again in our DFT code, which would usually change the energies only slightly."}, "notes": ["Charges from +1 to −1 were calculated, in a supercell of 64 atoms whose images lie 11.8 Å apart. There, at one mean-value k-point, away from Γ, VASP relaxed eight defect structures with PBEsol, and then, with r²SCAN, the best at each charge that the defect held. A relaxation stops, often at its first step in the second functional, once it is predicted to gain under 4 meV more in the first or 8 meV in the second, and that gain is counted. One that runs out of steps may have up to 50 meV left. The size correction (after Kumagai and Oba) uses a static permittivity of 22 to 34 by axis.", "The remaining notes are on the crystal's structure and ground state.", "The gap in r²SCAN is typically 20 to 30% too narrow, by our tests."], "caution": "Some of these results are doubtful; see the notes after them.", "structure": {"origin_choice": 2, "cell": {"a": 4.17, "c": 8.404}, "sites": [["Ba", "2c", 0.25, 0.25, 0.3481], ["Zr", "2c", 0.25, 0.25, 0.9124], ["N", "2a", 0.75, 0.25, 0], ["N", "2c", 0.25, 0.25, 0.6755]], "relaxed_in": "r²SCAN", "starting_structure": "a calculated one from the Materials Project"}, "values": {"host_band_gap_eV": 2.07, "stable_charges": [1, 0], "further_charges_may_be_stable": true, "transition_levels": [{"charges": "+1/0", "above_valence_band_eV": 2.06, "below_conduction_band_eV": 0.0, "kind": "shallow donor"}], "formation_energy_with_fermi_level_at_valence_band_top_eV": {"+1": -0.24, "0": 1.82}, "formation_energy_with_fermi_level_in_mid_gap_eV": 0.79, "growth_for_these_energies": {"favours_the_defect": "most", "chemical_potentials_from_elements_at_0_K_eV": {"Ho": -2.9, "Ba": -0.94}, "in_equilibrium_with": ["solid HoZrN₂ from Alexandria"]}}, "ground_state": {"method": "r²SCAN", "program": "our DFT code", "energy_above_hull_meV_per_atom": 0, "magnetic_order": "none"}, "notes_on_the_results": {"notes": ["Aligned by the mean electrostatic potential, HSE06's valence-band top lies 0.48 eV below r²SCAN's, and its conduction-band bottom 0.15 eV above r²SCAN's, whose gap is 1.43 eV with the supercell's settings. Unless it is said below, a deep level stays put while those edges move, so its depth changes by that edge's shift.", "The formation energies and levels are from single points in our DFT code with r²SCAN, at the same k-point, on the structures that VASP relaxed: the perfect cell's and the defect's at a charge of +1. The elements' energies are our DFT code's too, as the chemical potentials are. The structures, the spins, the orbitals that decide which states count and the band masses are VASP's. So are r²SCAN's own gap and band edges above. Our DFT code holds the 4f electrons of Ho in the core too, with an f projector that was set by agreement with VASP.", "The level (+1/0) is shallow: no deeper state of its electron was found by a search that began in PBEsol, and a hydrogen-like model with a calculated band mass of 0.33 free-electron masses binds it by under 0.01 eV.", "At a charge of +1, it has 5 N at 2.33 to 2.69 Å, where Ba had 5 N at 2.75 to 2.96 Å.", "The 4f electrons of Ho are held in the core, so any band edge, level or trapping that they would bring is left out. At a charge of −1 the extra electrons spread widely from each of the search's usual starting structures that settled in PBEsol, whose conduction band lies too low. So four distorted starting structures were relaxed again at a k-point where that band lies 0.87 eV higher. None gave a settled structure with those electrons localised in the gap. A DX centre isn't ruled out.", "N₂ is taken as no richer than at 1000 K and 1 bar, and all else is at 0 K. With the Fermi level less than 0.24 eV above the valence-band top its energy is below zero, so it would form until it had pushed the Fermi level back.", "Places off the site weren't searched at a charge of +1, and so small an ion may lie lower at one. Only the nearest neighbours are listed, so longer bonds may be left out.", "The remaining notes are on the crystal's structure and ground state.", "Learned potentials relaxed some other structures of this formula and put them higher, and DFT didn't calculate them, so one may still be lower."]}, "run_times": {"this_property": ["Our DFT code, r²SCAN single point, 2 runs: 3 s (8 atoms, 64 k-points) and 32 s (64 atoms, 1 k-point) on 4 vCPUs (Intel Xeon).", "Our DFT code, r²SCAN single point (64 atoms, 1 k-point, charged cell): 10 s on 16 vCPUs (Intel Xeon).", "Our DFT code, HSE06 single point with band energies (8 atoms, 128 k-points, bands at 1 k-point): 24 s on 16 vCPUs (AMD EPYC).", "Our DFT code, r²SCAN single point with band energies (8 atoms, 128 k-points, bands at 4 k-points): 4 s on 4 vCPUs (Intel Xeon 6975P-C).", "Our DFT code, r²SCAN DFPT Γ-point phonons, permittivity and Born charges with their ground state (8 atoms, 144 k-points, further k-points of its own for the field's response): 68 s on 4 vCPUs (Intel Xeon 6975P-C).", "pydefect, finite-size charge corrections, 7 runs: 2 s each on 4 vCPUs, summing to 14 s.", "Its runs, timed or not, include those on the perfect crystal, and any on an element, but not those behind its hull of competing phases."]}}